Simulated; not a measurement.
{"series": "Wet etching by HF, with 3 further water molecules: M(OH)₃–NH₂", "what_changes": "the element M", "about": "These values are gathered from the members' own records, and the series may have further members that aren't given here. A pair of members is compared in the methods that have both. The methods disagree on it if two put it in opposite orders, each by more than any stated margin, and it's otherwise too close to tell if one is within that margin. Signs are counted likewise. A percentage is null where the mean size is within the margin. Agreement between methods doesn't show that they're right.", "quantities": [{"quantity": "the free-energy barrier at 25 °C, in kJ/mol, as the largest rise from the separate reactants, their complex or an intermediate", "methods_and_checks": ["Each cluster is a free molecule, whose name gives the bond that breaks after a dash, or as atoms 1 and 2 of its SMILES, and one step's rate isn't a film's etch rate. The functionals' values are def2-TZVPD single points by PySCF 2.15.1, in SMD water unless another continuum is named, on B3LYP-D4's structures, which a learned potential proposed, and with B3LYP-D4's vibrations. Any CCSD(T) is Psi4 1.11's DLPNO, with MP2's correction to the basis limit and ωB97M-V's solvation. The separate reactants are the cluster alone, and the etchant with its waters, each at 1 mol/L but for water, which is pure. Every method's barrier is along the path whose top is the lowest found by ωB97M-V, though it may start from a minimum beside that path, and every method's highest free energy is on that same path, which needn't be the lowest by the other methods. These calculations missed their check against measurements. ωB97M-V's barriers are 13 kJ/mol (17%) off on average for molecules in water, and order 49 of 53 clearly different pairs rightly, but its differences are about as far off as the measured ones are large. Against films' etch rates it's 27 kJ/mol (30%) off for Si, Ge and their compounds, and 44 (54%) too low for metals' oxides. It orders only 24 of 35 clear pairs of films rightly, and wrongly makes nitride faster than silica in dilute HF, and Ge slower than Si in H₂O₂.", {"for": ["Ti(OH)₃–NH₂", "Zr(OH)₃–NH₂", "Hf(OH)₃–NH₂"], "about": "A metal starts with at most four neighbours here, fewer than it has in many solids, and so may react far more easily than its film. Its levels include its uptake of water, which is taken to be fast, so they aren't like for like with a nonmetal's. It can take up only the case's own few waters, which it shares with any second metal, so it may still have too few."}], "members": [{"member": "Si(OH)₃–NH₂", "note": "Associative.", "ωB97M-V": 16.5, "PBE0-D3(BJ)": 21.2, "r²SCAN-D4": 17.7, "LC-ωPBE-D3(BJ)": 23.4, "CCSD(T)": 15.7, "ωB97M-V in C-PCM": 18.5}, {"member": "Ge(OH)₃–NH₂", "note": "Associative. Its record lists a doubt.", "ωB97M-V": 35.6, "PBE0-D3(BJ)": 36.4, "r²SCAN-D4": 37.2, "LC-ωPBE-D3(BJ)": 37.8, "ωB97M-V in C-PCM": 37.1}, {"member": "Ti(OH)₃–NH₂", "note": "Binding first. The cluster's form has NH₃(Ti) and O(Ti) in place of the named form's NH₂(Ti) and OH(Ti), since none was found that is clearly lower by ωB97M-V.", "ωB97M-V": 32.9, "PBE0-D3(BJ)": 28.8, "r²SCAN-D4": 27.6, "LC-ωPBE-D3(BJ)": 32.8, "ωB97M-V in C-PCM": 27.2}, {"member": "Zr(OH)₃–NH₂", "note": "Binding first. The cluster's form has NH₃(Zr) and O(Zr) in place of the named form's NH₂(Zr) and OH(Zr), since none was found that is clearly lower by ωB97M-V.", "ωB97M-V": 49.7, "PBE0-D3(BJ)": 44.8, "r²SCAN-D4": 45.2, "LC-ωPBE-D3(BJ)": 51.0, "CCSD(T)": 52.2, "ωB97M-V in C-PCM": 61.0}, {"member": "Hf(OH)₃–NH₂", "note": "Binding first.", "ωB97M-V": 50.5, "PBE0-D3(BJ)": 57.8, "r²SCAN-D4": 50.8, "LC-ωPBE-D3(BJ)": 57.7, "CCSD(T)": 54.5, "ωB97M-V in C-PCM": 56.4}], "agreement": {"margin": 4.0, "all methods": {"on_each_member's_sign": {"agree": 5, "disagree": 0}, "on_each_pair's_order": {"agree": 8, "disagree": 1, "too_close_to_tell": 1}}, "PBE0-D3(BJ) against ωB97M-V": {"on_each_member's_sign": {"agree": 5, "disagree": 0}, "on_each_pair's_order": {"agree": 8, "disagree": 0, "too_close_to_tell": 2}, "mean_difference": 0.76, "mean_absolute_difference_as_percent_of_the_mean_size": 11.8, "mean_absolute_difference_in_changes_between_members_as_percent_of_their_mean_size": 39.2}, "r²SCAN-D4 against ωB97M-V": {"on_each_member's_sign": {"agree": 5, "disagree": 0}, "on_each_pair's_order": {"agree": 8, "disagree": 0, "too_close_to_tell": 2}, "mean_difference": -1.34, "mean_absolute_difference_as_percent_of_the_mean_size": 7.0, "mean_absolute_difference_in_changes_between_members_as_percent_of_their_mean_size": 23.0}, "LC-ωPBE-D3(BJ) against ωB97M-V": {"on_each_member's_sign": {"agree": 5, "disagree": 0}, "on_each_pair's_order": {"agree": 8, "disagree": 0, "too_close_to_tell": 2}, "mean_difference": 3.5, "mean_absolute_difference_as_percent_of_the_mean_size": 9.6, "mean_absolute_difference_in_changes_between_members_as_percent_of_their_mean_size": 23.8}, "ωB97M-V in C-PCM against ωB97M-V": {"on_each_member's_sign": {"agree": 5, "disagree": 0}, "on_each_pair's_order": {"agree": 8, "disagree": 0, "too_close_to_tell": 2}, "mean_difference": 3.0, "mean_absolute_difference_as_percent_of_the_mean_size": 14.3, "mean_absolute_difference_in_changes_between_members_as_percent_of_their_mean_size": 45.3}, "CCSD(T) against ωB97M-V": {"on_each_member's_sign": {"agree": 3, "disagree": 0}, "on_each_pair's_order": {"agree": 2, "disagree": 0, "too_close_to_tell": 1}, "mean_difference": 1.9, "mean_absolute_difference_as_percent_of_the_mean_size": 6.3, "mean_absolute_difference_in_changes_between_members_as_percent_of_their_mean_size": 14.1}}}, {"quantity": "the path's highest free energy above the separate reactants at 25 °C, in kJ/mol", "methods_and_checks": ["Each cluster is a free molecule, whose name gives the bond that breaks after a dash, or as atoms 1 and 2 of its SMILES, and one step's rate isn't a film's etch rate. The functionals' values are def2-TZVPD single points by PySCF 2.15.1, in SMD water unless another continuum is named, on B3LYP-D4's structures, which a learned potential proposed, and with B3LYP-D4's vibrations. Any CCSD(T) is Psi4 1.11's DLPNO, with MP2's correction to the basis limit and ωB97M-V's solvation. The separate reactants are the cluster alone, and the etchant with its waters, each at 1 mol/L but for water, which is pure. Every method's barrier is along the path whose top is the lowest found by ωB97M-V, though it may start from a minimum beside that path, and every method's highest free energy is on that same path, which needn't be the lowest by the other methods. These calculations missed their check against measurements. ωB97M-V's barriers are 13 kJ/mol (17%) off on average for molecules in water, and order 49 of 53 clearly different pairs rightly, but its differences are about as far off as the measured ones are large. Against films' etch rates it's 27 kJ/mol (30%) off for Si, Ge and their compounds, and 44 (54%) too low for metals' oxides. It orders only 24 of 35 clear pairs of films rightly, and wrongly makes nitride faster than silica in dilute HF, and Ge slower than Si in H₂O₂.", {"for": ["Ti(OH)₃–NH₂", "Zr(OH)₃–NH₂", "Hf(OH)₃–NH₂"], "about": "A metal starts with at most four neighbours here, fewer than it has in many solids, and so may react far more easily than its film. Its levels include its uptake of water, which is taken to be fast, so they aren't like for like with a nonmetal's. It can take up only the case's own few waters, which it shares with any second metal, so it may still have too few."}], "members": [{"member": "Si(OH)₃–NH₂", "ωB97M-V": 8.9, "PBE0-D3(BJ)": 10.2, "r²SCAN-D4": -1.0, "LC-ωPBE-D3(BJ)": 11.3, "CCSD(T)": 14.8, "ωB97M-V in C-PCM": 11.0}, {"member": "Ge(OH)₃–NH₂", "ωB97M-V": 13.5, "PBE0-D3(BJ)": 10.3, "r²SCAN-D4": -0.8, "LC-ωPBE-D3(BJ)": 14.1, "ωB97M-V in C-PCM": 14.3}, {"member": "Ti(OH)₃–NH₂", "ωB97M-V": -1.4, "PBE0-D3(BJ)": 7.4, "r²SCAN-D4": -2.1, "LC-ωPBE-D3(BJ)": 0.7, "ωB97M-V in C-PCM": -1.1}, {"member": "Zr(OH)₃–NH₂", "ωB97M-V": -73.5, "PBE0-D3(BJ)": -53.7, "r²SCAN-D4": -70.7, "LC-ωPBE-D3(BJ)": -69.8, "CCSD(T)": -48.2, "ωB97M-V in C-PCM": -98.7}, {"member": "Hf(OH)₃–NH₂", "ωB97M-V": -88.4, "PBE0-D3(BJ)": -70.4, "r²SCAN-D4": -89.8, "LC-ωPBE-D3(BJ)": -87.0, "CCSD(T)": -77.9, "ωB97M-V in C-PCM": -98.6}], "agreement": {"margin": 4.0, "all methods": {"on_each_member's_sign": {"agree": 2, "disagree": 0, "too_close_to_tell": 3}, "on_each_pair's_order": {"agree": 6, "disagree": 0, "too_close_to_tell": 4}}, "PBE0-D3(BJ) against ωB97M-V": {"on_each_member's_sign": {"agree": 4, "disagree": 0, "too_close_to_tell": 1}, "on_each_pair's_order": {"agree": 7, "disagree": 0, "too_close_to_tell": 3}, "mean_difference": 8.94, "mean_absolute_difference_as_percent_of_the_mean_size": 27.5, "mean_absolute_difference_in_changes_between_members_as_percent_of_their_mean_size": 21.9}, "r²SCAN-D4 against ωB97M-V": {"on_each_member's_sign": {"agree": 2, "disagree": 0, "too_close_to_tell": 3}, "on_each_pair's_order": {"agree": 7, "disagree": 0, "too_close_to_tell": 3}, "mean_difference": -4.7, "mean_absolute_difference_as_percent_of_the_mean_size": 15.7, "mean_absolute_difference_in_changes_between_members_as_percent_of_their_mean_size": 15.2}, "LC-ωPBE-D3(BJ) against ωB97M-V": {"on_each_member's_sign": {"agree": 4, "disagree": 0, "too_close_to_tell": 1}, "on_each_pair's_order": {"agree": 9, "disagree": 0, "too_close_to_tell": 1}, "mean_difference": 2.04, "mean_absolute_difference_as_percent_of_the_mean_size": 5.5, "mean_absolute_difference_in_changes_between_members_as_percent_of_their_mean_size": 2.5}, "ωB97M-V in C-PCM against ωB97M-V": {"on_each_member's_sign": {"agree": 4, "disagree": 0, "too_close_to_tell": 1}, "on_each_pair's_order": {"agree": 8, "disagree": 0, "too_close_to_tell": 2}, "mean_difference": -6.44, "mean_absolute_difference_as_percent_of_the_mean_size": 20.8, "mean_absolute_difference_in_changes_between_members_as_percent_of_their_mean_size": 22.9}, "CCSD(T) against ωB97M-V": {"on_each_member's_sign": {"agree": 3, "disagree": 0}, "on_each_pair's_order": {"agree": 3, "disagree": 0}, "mean_difference": 13.9, "mean_absolute_difference_as_percent_of_the_mean_size": 24.4, "mean_absolute_difference_in_changes_between_members_as_percent_of_their_mean_size": 19.9}}}, {"quantity": "the free energy of the whole reaction with the neutral reagent, between separate molecules with no explicit water at 25 °C, in kJ/mol", "methods_and_checks": ["Each cluster is a free molecule, whose name gives the bond that breaks after a dash, or as atoms 1 and 2 of its SMILES, and one step's rate isn't a film's etch rate. The functionals' values are def2-TZVPD single points by PySCF 2.15.1, in SMD water unless another continuum is named, on B3LYP-D4's structures, which a learned potential proposed, and with B3LYP-D4's vibrations. Any CCSD(T) is Psi4 1.11's DLPNO, with MP2's correction to the basis limit and ωB97M-V's solvation. The separate reactants are the cluster alone, and the etchant with its waters, each at 1 mol/L but for water, which is pure.", "Against eight measured equilibria, ωB97M-V's net reactions are 28 kJ/mol (109%) too favourable for the four in which HF replaces a borate's OH, and 6 (47%) off on average for the rest.", "Against the NBS tables (Wagman et al., J. Phys. Chem. Ref. Data 11, Suppl. 2, 1982), ωB97M-V in SMD hydrates a lone HF 14 kJ/mol (43%) too weakly, and a water 4 kJ/mol (16%) too strongly, which by itself makes the side with HF too high."], "members": [{"member": "Si(OH)₃–NH₂", "ωB97M-V": -78.5, "PBE0-D3(BJ)": -75.1, "r²SCAN-D4": -83.5, "LC-ωPBE-D3(BJ)": -74.2, "CCSD(T)": -80.0, "ωB97M-V in C-PCM": -81.8}, {"member": "Ge(OH)₃–NH₂", "ωB97M-V": -44.2, "PBE0-D3(BJ)": -41.6, "r²SCAN-D4": -49.9, "LC-ωPBE-D3(BJ)": -41.8, "CCSD(T)": -39.9, "ωB97M-V in C-PCM": -45.4}, {"member": "Ti(OH)₃–NH₂", "note": "The form of [NH2][Ti]([OH])([OH])[OH] that is used has NH₃(Ti) and O(Ti) in place of the named form's NH₂(Ti) and OH(Ti), since none was found that is clearly lower by ωB97M-V.", "ωB97M-V": -63.4, "PBE0-D3(BJ)": -61.6, "r²SCAN-D4": -68.9, "LC-ωPBE-D3(BJ)": -60.3, "CCSD(T)": -25.2, "ωB97M-V in C-PCM": -71.4}, {"member": "Zr(OH)₃–NH₂", "note": "The form of [NH2][Zr]([OH])([OH])[OH] that is used has NH₃(Zr) and O(Zr) in place of the named form's NH₂(Zr) and OH(Zr), since none was found that is clearly lower by ωB97M-V.", "ωB97M-V": -121.6, "PBE0-D3(BJ)": -114.5, "r²SCAN-D4": -119.2, "LC-ωPBE-D3(BJ)": -122.5, "CCSD(T)": -98.1, "ωB97M-V in C-PCM": -130.4}, {"member": "Hf(OH)₃–NH₂", "ωB97M-V": -125.4, "PBE0-D3(BJ)": -122.3, "r²SCAN-D4": -129.6, "LC-ωPBE-D3(BJ)": -128.9, "CCSD(T)": -124.9, "ωB97M-V in C-PCM": -118.0}], "agreement": {"margin": 4.0, "all methods": {"on_each_member's_sign": {"agree": 5, "disagree": 0}, "on_each_pair's_order": {"agree": 8, "disagree": 2}}, "PBE0-D3(BJ) against ωB97M-V": {"on_each_member's_sign": {"agree": 5, "disagree": 0}, "on_each_pair's_order": {"agree": 9, "disagree": 0, "too_close_to_tell": 1}, "mean_difference": 3.6, "mean_absolute_difference_as_percent_of_the_mean_size": 4.2, "mean_absolute_difference_in_changes_between_members_as_percent_of_their_mean_size": 5.2}, "r²SCAN-D4 against ωB97M-V": {"on_each_member's_sign": {"agree": 5, "disagree": 0}, "on_each_pair's_order": {"agree": 9, "disagree": 0, "too_close_to_tell": 1}, "mean_difference": -3.6, "mean_absolute_difference_as_percent_of_the_mean_size": 5.3, "mean_absolute_difference_in_changes_between_members_as_percent_of_their_mean_size": 7.9}, "LC-ωPBE-D3(BJ) against ωB97M-V": {"on_each_member's_sign": {"agree": 5, "disagree": 0}, "on_each_pair's_order": {"agree": 9, "disagree": 0, "too_close_to_tell": 1}, "mean_difference": 1.08, "mean_absolute_difference_as_percent_of_the_mean_size": 3.3, "mean_absolute_difference_in_changes_between_members_as_percent_of_their_mean_size": 8.9}, "CCSD(T) against ωB97M-V": {"on_each_member's_sign": {"agree": 5, "disagree": 0}, "on_each_pair's_order": {"agree": 8, "disagree": 1, "too_close_to_tell": 1}, "mean_difference": 13.0, "mean_absolute_difference_as_percent_of_the_mean_size": 15.7, "mean_absolute_difference_in_changes_between_members_as_percent_of_their_mean_size": 46.4}, "ωB97M-V in C-PCM against ωB97M-V": {"on_each_member's_sign": {"agree": 5, "disagree": 0}, "on_each_pair's_order": {"agree": 9, "disagree": 0, "too_close_to_tell": 1}, "mean_difference": -2.78, "mean_absolute_difference_as_percent_of_the_mean_size": 6.6, "mean_absolute_difference_in_changes_between_members_as_percent_of_their_mean_size": 17.8}}}]}